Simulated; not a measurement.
{"formula": "Co2FeAl", "space_group": "Fm-3m", "property": "plasma frequency and Fermi velocity", "method": {"name": "r²SCAN", "program": "The DFT code and BoltzTraP2 26.3.1", "known_error": "In our tests on 28 metals, its plasma frequencies missed the measured ones by 13% in the median and were mostly too high, most of all in the magnets Fe and FeSn, at 1.7 and 2.6 times the measured."}, "notes": ["BoltzTraP2 interpolated the bands from 145 irreducible k-points. The sums over the Fermi surface are at 300 K, without spin–orbit coupling. The plasma frequency is Drude's, unscreened. All electrons are taken to have one mean free path λ, which isn't calculated. Correlations that make electrons heavier are left out.", "These are the figures of the magnetic order that is given, and can change much with that order.", "The remaining notes are on the crystal's structure and ground state.", "r²SCAN can give a metal moments that are too large, or that the real one lacks, and can choose the wrong order."], "values": {"plasma_frequency_eV": 5.71, "rms_fermi_velocity_1e5_m_per_s": 7.96, "resistivity_times_mean_free_path_1e-16_ohm_m2": 12.9, "spin_polarisation_of_current_percent": 99}, "structure": {"cell": {"a": 5.659}, "sites": [["Co", "8c", 0.25, 0.25, 0.25], ["Fe", "4a", 0, 0, 0], ["Al", "4b", 0.5, 0.5, 0.5]], "relaxed_in": "r²SCAN", "starting_structure": "a calculated one from the Materials Project"}, "ground_state": {"method": "r²SCAN", "program": "dft", "energy_above_hull_meV_per_atom": 0, "magnetic_order": "ferromagnetic"}, "notes_on_the_results": {"notes": ["The mean plasma frequency is 5.70 eV for the majority spin and 0.32 eV for the minority spin, which add in squares. In these sums the two spins have 0.18 and 0.04 states per eV and atom, with root-mean-square velocities of 8.72 and 1.10 × 10⁵ m/s. With one relaxation time, the current's spin polarisation is 99%, in favour of the majority spin."]}, "run_times": {"this_property": ["r²SCAN single point with band energies, 3 runs (4 atoms, 17×17×17 k-mesh, spin-polarised): from 23 s (bands at 320 k-points) to 29 s (bands at 145 k-points) on 4 vCPUs (AMD EPYC), summing to 79 s.", "BoltzTraP2, band interpolation and Boltzmann transport, 2 runs (4 atoms, 6 bands): 13 s (72 irreducible k-points) and 14 s (145 irreducible k-points) on 4 vCPUs (AMD EPYC).", "Together these used 7.1 vCPU-minutes."]}}